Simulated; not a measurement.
{"formula": "C3H16Cd2N2O14S3", "space_group": "P-1", "property": "orbital make-up of the electronic states", "method": {"name": "r²SCAN+rVV10, with Löwdin's projections of the states", "program": "our DFT code", "known_error": "In our tests on 61 crystals, our DFT code and VASP agreed within 0.05 eV on a centre and 1 point on a share nine times in ten, but another choice of orbitals often changes a share by 10 to 60% of itself, and typically moves a centre by 0.1 eV, or by 0.3 for an early metal's d and 0.7 for a metal's p."}, "notes": ["Our DFT code projects the states on free atoms' orbitals, made orthogonal by Löwdin's method, and our own script averages over energy, so counts and shares are approximate.", "A shell's centre is the mean energy of the middle 80% of its filled states, over all its element's atoms, and its marks are the means around their 10% and 90% points. Its count includes its share of the bonds, so a formally empty shell has one too.", "What a shell has below the lowest energy that is counted, as in the 2s bands of N, O and F, is left out, so its count can be short.", "In our tests against measurement (in arXiv:1505.05245 and arXiv:2007.11150), r²SCAN put the d states of Zn and Cd 1.6 to 3.2 eV too high.", "Energies are from the valence-band top, and states are counted down to −12 eV, or −17 for Cd 4d. A shell may have gaps between its marks, so its centre is a mean and needn't be a level. Weight in a distant band can pull a mark far out, and the centre too.", "The shares of the highest filled and the lowest empty state are means over any states that are degenerate with them. Those within 0.3 eV can differ, since a flatter band nearby can outweigh that state.", "The remaining notes are on the crystal's structure and ground state.", "The gap in r²SCAN+rVV10 is typically 20 to 30% too narrow, by our tests."], "caution": "Some of these results are doubtful; see the notes after them.", "structure": {"cell": {"a": 8.183, "b": 8.587, "c": 11.136, "alpha": 83.98, "beta": 73.14, "gamma": 75.34}, "sites": [["N", "2i", 0.1391, 0.3105, 0.217], ["N", "2i", 0.3226, 0.2518, 0.8043], ["H", "2i", 0.022, 0.3659, 0.1973], ["H", "2i", 0.0506, 0.8663, 0.1083], ["H", "2i", 0.0941, -0.0048, 0.8063], ["H", "2i", 0.1636, 0.3843, 0.2729], ["H", "2i", 0.1097, 0.1936, 0.0158], ["H", "2i", 0.1233, 0.2065, 0.2702], ["H", "2i", 0.2142, 0.2324, 0.7842], ["H", "2i", 0.283, 0.3891, 0.0448], ["H", "2i", 0.2894, 0.6913, 0.126], ["H", "2i", 0.2494, 0.0389, 0.0799], ["H", "2i", 0.2871, 0.3678, 0.8357], ["H", "2i", 0.3851, 0.5733, 0.2153], ["H", "2i", 0.4038, 0.23, 0.1214], ["H", "2i", 0.4217, 0.2447, 0.7214], ["H", "2i", 0.3791, 0.011, 0.8623], ["H", "2i", 0.5052, 0.1289, 0.8999], ["Cd", "2i", 0.0499, 0.786, 0.3676], ["Cd", "2i", 0.4518, 0.7238, 0.6062], ["C", "2i", 0.28, 0.2752, 0.0978], ["C", "2i", 0.2428, 0.1535, 0.0264], ["C", "2i", 0.3734, 0.1259, 0.8979], ["S", "2i", 0.1999, 0.5027, 0.5578], ["S", "2i", 0.2578, 0.6863, 0.8745], ["S", "2i", 0.3053, 1.0021, 0.4182], ["O", "2i", 0.0384, 0.1119, 0.8112], ["O", "2i", 0.084, 0.4111, 0.6485], ["O", "2i", 0.1003, 0.671, 0.5457], ["O", "2i", 0.1477, 0.5685, 0.9039], ["O", "2i", 0.1628, 1.0056, 0.3588], ["O", "2i", 0.2048, 0.8062, 0.776], ["O", "2i", 0.2319, 0.0627, 0.5464], ["O", "2i", 0.2375, 0.7746, 0.9874], ["O", "2i", 0.2984, 0.6742, 0.2125], ["O", "2i", 0.2674, 0.4283, 0.4331], ["O", "2i", 0.3492, 0.5015, 0.6082], ["O", "2i", 0.4224, 0.0995, 0.3368], ["O", "2i", 0.4072, 0.8317, 0.4244], ["O", "2i", 0.4451, 0.6063, 0.8205]], "relaxed_in": "r²SCAN+rVV10", "starting_structure": "a measured one from the Crystallography Open Database"}, "values": {"filled_shells": {"N 2p": {"electrons_per_atom": 4.0, "centre_eV": -6.84, "lower_mark_eV": -9.1, "upper_mark_eV": -3.5}, "H 1s": {"electrons_per_atom": 0.5, "centre_eV": -5.93, "lower_mark_eV": -9.7, "upper_mark_eV": -2.4}, "Cd 4d": {"electrons_per_atom": 10.0, "centre_eV": -5.79, "lower_mark_eV": -6.9, "upper_mark_eV": -3.9}, "C 2p": {"electrons_per_atom": 3.0, "centre_eV": -4.48, "lower_mark_eV": -8.4, "upper_mark_eV": -2.2}, "S 3p": {"electrons_per_atom": 1.2, "centre_eV": -5.83, "lower_mark_eV": -7.1, "upper_mark_eV": -3.5}, "O 2p": {"electrons_per_atom": 5.0, "centre_eV": -2.81, "lower_mark_eV": -7.0, "upper_mark_eV": -0.2}}, "shares_within_0.3_eV_of_the_valence_band_top_percent": {"O 2p": 96, "Cd 4d": 2, "the rest": 1}, "shares_within_0.3_eV_of_the_conduction_band_bottom_percent": {"H 1s": 8, "O 2p": 8, "C 2p": 1, "S 3p": 1, "the rest": 83}, "shares_of_the_highest_filled_state_percent": {"O 2p": 92, "Cd 4d": 6, "the rest": 1}, "shares_of_the_lowest_empty_state_percent": {"H 1s": 9, "O 2p": 6, "C 2p": 1, "S 3p": 1, "the rest": 83}}, "ground_state": {"method": "r²SCAN+rVV10", "program": "our DFT code", "energy_above_hull_meV_per_atom": 69, "magnetic_order": "none"}, "notes_on_the_results": {"notes": ["The rest of the states lies in shells that aren't named, such as most elements' outer s, or in no orbital, as between the atoms. At the conduction-band bottom it is so large that the named shells are a poor description. Most metals' empty p shells aren't projected on, so their neighbours' counts and shares take in part of that weight."]}, "run_times": {"this_property": ["Our DFT code, r²SCAN+rVV10 single point with density of states (80 atoms, 36 k-points, 336-point k-mesh for the density of states): 7.1 min on 16 vCPUs (AMD EPYC)."]}}